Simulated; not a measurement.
{"material": "amorphous SiO₂/largely crystalline HfO₂ with an oxide layer of 50% Lu and 50% Nb, at 3.6×10¹⁴ cations/cm²", "family": "thinner and thicker dipole layers between amorphous silica and largely crystalline hafnia", "design": {"dopant": "Lu", "codopant": "Nb", "share": 50, "cations": 4}, "added_cations_1e14_per_cm2": {"Lu": 1.81, "Nb": 1.81}, "method": "Learned potentials made this structure. NEP89 quenched the two films, and PET-MAD relaxed them, and then, with every mass set to 25 u, melted the middle of the stack at 5000 K, held it at 3200 K for 4.5 ps, cooled it to 1400 K in 9 ps and then to 100 K, and relaxed it. r²SCAN at 500 eV (PAW, Γ point, dipole correction) then relaxed it for up to 12 steps, towards 0.12 eV/Å. Atoms tagged 0 stayed where the potentials put them, and those tagged 2 moved as one body. The undoped stacks' and crystalline oxides' values were calculated beforehand in the DFT code, with the same PAW files. A threshold shift is the vacuum step of a blank, which is the same stack with a layer of HfO₂, less this stack's. The blank's layer has as many cations as this one. What HSE06 adds to the blank is taken from a blank with eight. No cell was tested for whether bonds still join the silica to the hafnia.", "check_against_measurements": "At this dose the method failed its check. With La, Al and Y, mean shifts from the blank were 0.165 V off, where predicting no shift gives 0.166, though the three came out in the measured order. From the stack with no layer, which wasn't the check's zero, they were 0.05 V off. The measured values were interpolated or scaled from other doses, and the other elements and quantities are unchecked at this one. No measured shift was compared for Lu. No measured shift was compared for Nb.", "limits": "There is no silicon channel, gate metal or fixed charge, and the layer was put at the interface by hand. The potentials have no explicit long-range electrostatics. PET-MAD's energies favour large dipoles more than r²SCAN's do, so it probably exaggerates differences between layers. The slab's free faces can set its gap. The melt's height is fixed by an assumed volume for each oxide, which the added thickness mostly repeats.", "note": "This is one small glass. Its step scatters from glass to glass by 0.6 to 1.2 V, depending on the layer, so only the mean of many is a prediction. A state's shares are as the DFT code divides it among the atoms, and another division would give other shares.", "zero_of_the_shifts": "The blank only adds HfO₂ to HfO₂, which should shift nothing, yet its vacuum step lies 0.21 ± 0.05 V from that of the stack with no layer, for an unknown cause. So the zero of these shifts is unsure by about that much, and those from the blank were mostly more negative than the measured ones. This layer's mean shift is negative from the blank and positive from the stack with no layer, so the calculation doesn't show which way it moves a threshold.", "threshold_shift_of_all_cells_V": {"mean": -0.045, "standard_error": 0.076, "cells": 127, "mean_from_the_stack_with_no_layer": 0.175}, "r2SCAN": {"vacuum_step_hafnia_less_silica_eV": -1.127, "slab_gap_eV": 3.584, "highest_filled_state_shares": {"O": 0.78, "Si": 0.02, "Hf": 0.01, "Nb": 0.01, "Lu": 0.19}, "lowest_empty_state_shares": {"O": 0.35, "Si": 0.01, "Hf": 0.09, "Nb": 0.55, "Lu": 0.01}, "threshold_shift_V": 0.205, "largest_force_left_eV_per_angstrom": 0.112, "dopants": {"Lu": {"effective_coordination_number": 4.89, "oxygen_bond_angstrom": 2.144, "share_of_its_oxygens_on_Si": 0.5, "share_of_its_oxygens_on_Hf": 0.4}, "Nb": {"effective_coordination_number": 3.75, "oxygen_bond_angstrom": 1.862, "share_of_its_oxygens_on_Si": 0.29, "share_of_its_oxygens_on_Hf": 0.29}}, "Si_O_Si_bridges": 42, "oxygens_on_one_Si": 12, "O_O_bonds": 0}, "structure_from_the_learned_potentials": {"cell_angstrom": [10.5, 10.5, 28.0], "elements": "O O Si Si Si O O O Si O O Si O O Si O Si O Si Si O O O O O Si O Si O O O O Si O Si Si O O Si O O O O Si O O O O O O Si O O Si O O O O O O Si O Si O Si Si O O O Si Si O O O O O O O Hf O O Hf O Hf O Hf Hf O Hf O Hf Hf O O Hf O O O Hf O O O O O O Hf O O Hf O O Hf O O Hf O Hf O Hf O Hf Hf Hf O Hf O Hf O O O Hf O O O O O O O O O Hf O O Hf O Nb Lu Nb O O Lu O O O O O", "tags": "111000111001100110111010000111100000001000100111101011110011111010111000221111211121221112211211222122211221112111112111122122111212121122111112111111111111", "positions_angstrom": [[1.658, 0.137, 10.473], [9.178, 10.227, 10.992], [1.097, 6.455, 11.025], [5.177, 0.056, 6.832], [10.236, 8.836, 7.218], [8.065, 0.122, 8.531], [0.56, 3.056, 11.994], [10.305, 1.33, 9.184], [6.703, 8.839, 12.117], [1.141, 4.42, 7.611], [4.697, 5.555, 5.651], [1.891, 3.552, 11.347], [5.401, 2.273, 13.037], [2.021, 5.082, 5.247], [1.091, 3.98, 6.045], [1.671, 8.008, 11.377], [2.519, 9.42, 11.108], [6.965, 6.523, 6.795], [9.416, 10.488, 9.435], [4.918, 4.817, 9.494], [1.089, 6.327, 9.396], [5.476, 10.496, 8.395], [8.07, 6.773, 9.198], [4.266, 1.364, 6.433], [8.49, 2.088, 6.802], [3.159, 6.142, 5.777], [2.283, 10.496, 5.461], [5.041, 10.271, 9.942], [2.0, 5.185, 11.481], [1.931, 2.8, 9.874], [5.647, 6.123, 10.125], [9.384, 10.019, 6.422], [2.674, 8.983, 5.975], [4.204, 9.258, 6.552], [2.622, 1.268, 6.445], [8.585, 3.684, 6.458], [8.774, 4.814, 7.639], [2.877, 6.382, 7.364], [1.412, 1.346, 9.402], [6.706, 0.15, 6.226], [2.934, 7.616, 5.093], [1.292, 8.655, 6.806], [1.477, 6.754, 14.232], [8.154, 0.487, 6.953], [1.854, 2.555, 5.866], [7.354, 7.475, 11.587], [3.322, 4.893, 9.301], [3.038, 9.944, 12.555], [4.622, 1.159, 10.677], [9.471, 7.399, 7.025], [4.663, 2.505, 11.563], [7.084, 4.106, 5.868], [7.835, 5.016, 11.258], [8.99, 0.127, 12.567], [6.899, 4.544, 14.01], [6.26, 9.686, 10.823], [10.009, 3.853, 5.612], [5.543, 4.683, 8.015], [8.717, 1.646, 12.874], [10.203, 6.411, 11.857], [7.223, 6.305, 10.488], [5.483, 8.491, 13.115], [2.506, 7.392, 15.238], [2.164, 1.002, 8.005], [5.347, 8.176, 14.704], [2.068, 5.464, 8.428], [4.378, 4.165, 15.424], [3.789, 9.226, 10.104], [3.212, 2.962, 12.104], [8.352, 6.4, 7.657], [6.032, 5.204, 6.541], [10.206, 9.215, 8.798], [9.164, 3.391, 21.262], [1.658, 10.252, 20.644], [4.427, 3.411, 18.251], [2.149, 9.054, 15.188], [7.419, 10.408, 16.046], [5.113, 6.111, 17.444], [3.101, 8.652, 21.092], [5.939, 9.243, 18.228], [2.465, 6.748, 16.75], [8.172, 8.614, 16.491], [9.743, 8.735, 22.907], [5.682, 3.819, 19.932], [1.689, 1.657, 22.568], [2.87, 1.615, 20.906], [3.251, 0.065, 14.379], [4.81, 5.75, 20.093], [3.598, 4.948, 17.186], [3.918, 3.434, 21.058], [8.476, 1.472, 21.058], [0.394, 0.012, 18.967], [1.585, 0.281, 17.25], [6.6, 4.808, 21.803], [5.701, 0.048, 19.978], [4.297, 0.788, 18.614], [9.555, 7.085, 21.021], [7.002, 7.798, 22.833], [5.726, 6.672, 21.882], [6.97, 1.033, 18.44], [9.669, 10.227, 20.767], [1.294, 3.607, 20.769], [1.77, 8.703, 22.722], [1.89, 3.452, 17.074], [9.865, 8.577, 15.502], [0.416, 6.978, 22.482], [1.512, 6.867, 20.783], [4.834, 9.586, 15.397], [5.776, 7.299, 18.823], [2.252, 5.12, 18.954], [1.682, 5.082, 22.791], [0.326, 10.346, 15.67], [9.428, 3.527, 17.35], [5.255, 3.623, 10.549], [8.524, 1.643, 17.226], [10.406, 6.322, 17.276], [8.509, 5.295, 21.023], [9.466, 10.27, 17.455], [0.633, 3.577, 18.736], [1.684, 1.176, 14.686], [1.357, 7.041, 18.58], [2.813, 5.228, 21.083], [0.301, 3.44, 22.463], [9.636, 4.284, 14.083], [8.172, 8.595, 21.428], [9.685, 1.475, 22.75], [2.972, 1.807, 17.416], [9.934, 5.107, 19.444], [6.727, 2.377, 16.08], [7.169, 10.388, 21.426], [5.72, 0.389, 16.878], [9.705, 5.266, 22.803], [0.249, 8.593, 18.852], [5.186, 8.443, 20.645], [7.202, 7.044, 20.374], [3.06, 8.09, 19.171], [3.731, 6.818, 22.144], [4.097, 0.076, 21.33], [6.461, 2.09, 20.657], [9.644, 1.765, 19.176], [8.81, 5.406, 17.791], [7.389, 4.622, 19.206], [6.703, 7.79, 15.424], [0.477, 10.325, 22.356], [4.2, 1.413, 15.825], [5.793, 3.257, 14.683], [10.434, 7.886, 13.467], [8.567, 5.288, 13.062], [7.7, 7.157, 17.834], [9.698, 1.468, 15.61], [10.444, 2.388, 13.789], [8.651, 6.829, 13.95], [1.817, 1.838, 19.175], [10.329, 10.125, 13.413], [4.069, 7.191, 14.805], [7.795, 9.609, 13.019]]}, "structure_after_r2SCAN": {"cell_angstrom": [10.5, 10.5, 28.0], "elements": "O O Si Si Si O O O Si O O Si O O Si O Si O Si Si O O O O O Si O Si O O O O Si O Si Si O O Si O O O O Si O O O O O O Si O O Si O O O O O O Si O Si O Si Si O O O Si Si O O O O O O O Hf O O Hf O Hf O Hf Hf O Hf O Hf Hf O O Hf O O O Hf O O O O O O Hf O O Hf O O Hf O O Hf O Hf O Hf O Hf Hf Hf O Hf O Hf O O O Hf O O O O O O O O O Hf O O Hf O Nb Lu Nb O O Lu O O O O O", "tags": "111000111001100110111010000111100000001000100111101011110011111010111000221111211121221112211211222122211221112111112111122122111212121122111112111111111111", "positions_angstrom": [[1.635, 0.154, 10.452], [9.169, 10.232, 10.974], [1.069, 6.48, 11.017], [5.177, 0.056, 6.832], [10.236, 8.836, 7.218], [8.065, 0.122, 8.531], [0.505, 3.051, 11.906], [10.292, 1.341, 9.16], [6.678, 8.834, 12.082], [1.141, 4.42, 7.611], [4.697, 5.555, 5.651], [1.851, 3.565, 11.306], [5.336, 2.309, 13.03], [2.021, 5.082, 5.247], [1.091, 3.98, 6.045], [1.644, 8.035, 11.337], [2.497, 9.438, 11.083], [6.965, 6.523, 6.795], [9.416, 10.493, 9.42], [4.911, 4.83, 9.489], [1.08, 6.324, 9.39], [5.476, 10.496, 8.395], [8.063, 6.788, 9.19], [4.266, 1.364, 6.433], [8.49, 2.088, 6.802], [3.159, 6.142, 5.777], [2.283, 10.496, 5.461], [5.03, 10.272, 9.931], [1.95, 5.195, 11.486], [1.924, 2.818, 9.834], [5.63, 6.143, 10.118], [9.384, 10.019, 6.422], [2.674, 8.983, 5.975], [4.204, 9.258, 6.552], [2.622, 1.268, 6.445], [8.585, 3.684, 6.458], [8.774, 4.814, 7.639], [2.877, 6.382, 7.364], [1.397, 1.363, 9.383], [6.706, 0.15, 6.226], [2.934, 7.616, 5.093], [1.292, 8.655, 6.806], [1.375, 6.908, 14.147], [8.154, 0.487, 6.953], [1.854, 2.555, 5.866], [7.363, 7.469, 11.582], [3.315, 4.909, 9.314], [2.991, 9.973, 12.531], [4.622, 1.155, 10.676], [9.471, 7.399, 7.025], [4.63, 2.515, 11.54], [7.084, 4.106, 5.868], [7.811, 5.009, 11.221], [8.902, 0.205, 12.512], [6.856, 4.59, 13.98], [6.26, 9.667, 10.776], [10.009, 3.853, 5.612], [5.543, 4.683, 8.015], [8.58, 1.721, 12.779], [10.155, 6.461, 11.814], [7.211, 6.309, 10.469], [5.433, 8.478, 13.034], [2.382, 7.543, 15.179], [2.164, 1.002, 8.005], [5.246, 8.265, 14.634], [2.068, 5.464, 8.428], [4.284, 4.282, 15.348], [3.77, 9.24, 10.087], [3.164, 2.956, 12.061], [8.352, 6.4, 7.657], [6.032, 5.204, 6.541], [10.206, 9.215, 8.798], [8.977, 3.532, 21.192], [1.471, 10.393, 20.574], [4.243, 3.579, 18.182], [2.049, 9.197, 15.147], [7.278, 10.498, 15.991], [4.926, 6.258, 17.376], [2.913, 8.793, 21.022], [5.704, 9.368, 18.165], [2.284, 6.889, 16.679], [8.07, 8.721, 16.432], [9.555, 8.876, 22.837], [5.494, 3.963, 19.874], [1.501, 1.798, 22.498], [2.682, 1.756, 20.836], [3.155, 0.198, 14.321], [4.626, 5.902, 20.032], [3.431, 5.084, 17.081], [3.73, 3.575, 20.988], [8.288, 1.613, 20.988], [0.223, 0.137, 18.904], [1.453, 0.386, 17.224], [6.412, 4.949, 21.733], [5.513, 0.171, 19.918], [4.144, 0.971, 18.576], [9.368, 7.226, 20.951], [6.814, 7.939, 22.763], [5.539, 6.813, 21.812], [6.846, 1.097, 18.39], [9.482, 10.368, 20.697], [1.106, 3.748, 20.699], [1.582, 8.844, 22.652], [1.725, 3.575, 16.998], [9.753, 8.705, 15.421], [0.228, 7.119, 22.412], [1.325, 7.008, 20.713], [4.751, 9.709, 15.267], [5.605, 7.43, 18.756], [2.069, 5.264, 18.874], [1.494, 5.223, 22.721], [0.213, 10.465, 15.637], [9.248, 3.662, 17.291], [5.234, 3.633, 10.541], [8.373, 1.766, 17.158], [10.199, 6.475, 17.2], [8.321, 5.436, 20.953], [9.321, 10.381, 17.384], [0.463, 3.72, 18.659], [1.588, 1.294, 14.666], [1.173, 7.174, 18.516], [2.625, 5.369, 21.013], [0.113, 3.581, 22.393], [9.634, 4.358, 14.004], [7.984, 8.736, 21.358], [9.497, 1.616, 22.68], [2.819, 1.941, 17.356], [9.754, 5.256, 19.369], [6.602, 2.485, 16.062], [6.981, 10.529, 21.356], [5.586, 0.487, 16.822], [9.518, 5.407, 22.733], [0.06, 8.718, 18.813], [4.998, 8.584, 20.575], [7.016, 7.189, 20.317], [2.854, 8.26, 19.1], [3.543, 6.959, 22.074], [3.909, 0.217, 21.26], [6.288, 2.241, 20.573], [9.488, 1.904, 19.11], [8.622, 5.536, 17.723], [7.191, 4.779, 19.132], [6.593, 7.882, 15.375], [0.289, 10.466, 22.286], [4.074, 1.527, 15.786], [5.699, 3.351, 14.639], [10.32, 8.015, 13.392], [8.538, 5.359, 13.015], [7.532, 7.312, 17.794], [9.574, 1.586, 15.563], [10.344, 2.418, 13.709], [8.6, 6.878, 13.943], [1.65, 1.997, 19.102], [10.251, 10.286, 13.384], [3.946, 7.312, 14.774], [7.753, 9.637, 12.981]]}, "run_times": ["melt and quench of 2 cells with the learned potential PET-MAD, 64 runs (156 atoms): 2,317 to 8,830 s each on 4 vCPUs (AMD EPYC, Intel Xeon).", "r²SCAN relaxation, 128 runs (156 atoms): 82 to 700 s each on 16 vCPUs (AMD EPYC, Intel Xeon).", "HSE06 single point, 4 runs (156 atoms): 394 to 645 s each on 16 vCPUs (AMD EPYC, Intel Xeon)."]}